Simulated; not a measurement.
{"formula": "La6Ag5Sb", "space_group": "Immm", "property": "electric field gradients and quadrupole couplings", "method": {"name": "r²SCAN", "program": "dft", "known_error": "In our tests on 74 crystals, none a known magnet or with a U, 83 quadrupole couplings lay typically 10% from the measured ones, but small ones can be far off, and in four salts with nearly degenerate d orbitals Fe's Mössbauer splittings were mostly 1.6 to 3 times too large."}, "notes": ["The gradients are for atoms at rest. Vzz is the tensor's principal value of largest size. A coupling is the size of eQVzz/h, for the isotope's tabulated quadrupole moment Q (Stone, IAEA, INDC(NDS)-0833, 2021). A site's number counts its element's sites in the structure's order.", "Spin–orbit coupling is left out, which can move the gradients at and beside Sb. In our tests it moved some heavy elements' by next to nothing, and Bi's in Bi₂Se₃ by over half.", "The gradients are those of the magnetic state, whose order, uneven filling of the orbitals or slight distortion can give a site a gradient or an asymmetry that the structure's symmetry forbids. Where it makes a site's atoms differ, the largest is given. An NQR line leaves out the hyperfine field of that order, which would split it."], "caution": "Some of these results are doubtful; see the notes after them.", "structure": {"cell": {"a": 5.382, "b": 7.73, "c": 16.347}, "sites": [["La", "4g", 0, 0.249, 0], ["La", "8l", 0, 0.2502, 0.3334], ["Ag", "2b", 0, 0.5, 0.5], ["Ag", "4i", 0, 0, 0.1686], ["Ag", "4j", 0.5, 0, 0.3238], ["Sb", "2c", 0.5, 0.5, 0]], "relaxed_in": "r²SCAN", "starting_structure": "a calculated one from the Alexandria database"}, "values": {"sites": {"La1": {"Vzz_1e21_V_per_m2": 2.58, "asymmetry": 0.39, "isotope": "139La", "quadrupole_coupling_size_MHz": 12.9, "highest_NQR_line_MHz": 2.72}, "La2": {"Vzz_1e21_V_per_m2": -1.23, "asymmetry": 0.43, "isotope": "139La", "quadrupole_coupling_size_MHz": 6.1, "highest_NQR_line_MHz": 1.28}, "Ag1": {"Vzz_1e21_V_per_m2": 4.55, "asymmetry": 0.81}, "Ag2": {"Vzz_1e21_V_per_m2": -0.63, "asymmetry": 0.49}, "Ag3": {"Vzz_1e21_V_per_m2": 1.72, "asymmetry": 0.6}, "Sb": {"Vzz_1e21_V_per_m2": -1.85, "asymmetry": 0.11, "Vzz_axis": "along a", "isotope": "121Sb", "quadrupole_coupling_size_MHz": 24.4, "highest_NQR_line_MHz": 7.29}}}, "ground_state": {"method": "r²SCAN", "program": "dft", "energy_above_hull_meV_per_atom": 55, "magnetic_order": "ferromagnetic", "kind_of_order_is_decided_in_this_method": false}, "notes_on_the_results": {"notes": ["By Löwdin's projections, Sb's p orbital along the axis of Vzz holds 1.26 electrons, and the two across it 1.25 each on average. These counts move charge from anions to cations, so they compare only between sites with like neighbours, and to about 0.03 electron. In our tests an imbalance of under 0.2 electron followed the gradient poorly.", "At La1, La2, Ag1, Ag2 and Ag3, a coarser mesh of k-points may change the gradient by up to a quarter, or by 0.04 × 10²¹ V/m² where it is small.", "Where the asymmetry is near 1, Vzz's sign and axis say little.", "The remaining notes are on the crystal's structure and ground state.", "The magnetic order is undecided, since the lowest states are too close to rank with confidence. DFT often gives a metal weak moments that the real one lacks, so this one's may not be real."]}, "run_times": {"this_property": ["r²SCAN single point with electric field gradients, 2 runs (12 atoms, spin-polarised): 31 s (243 k-points) and 1.7 min (560 k-points) on 16 vCPUs (AMD EPYC).", "r²SCAN single point (12 atoms, 320 k-points, spin-polarised): 75 s on 16 vCPUs (AMD EPYC).", "Together these used 56 vCPU-minutes."]}}